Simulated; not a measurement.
{"formula": "CdGaIO6", "space_group": "P-31c", "property": "orbital make-up of the electronic states", "method": {"name": "r²SCAN, with Löwdin's projections of the states", "program": "our DFT code", "known_error": "In our tests on 61 crystals, our DFT code and VASP agreed within 0.05 eV on a centre and 1 point on a share nine times in ten, but another choice of orbitals often changes a share by 10 to 60% of itself, and typically moves a centre by 0.1 eV, or by 0.3 for an early metal's d and 0.7 for a metal's p."}, "notes": ["Our DFT code projects the states on free atoms' orbitals, made orthogonal by Löwdin's method, and our own script averages over energy, so counts and shares are approximate.", "A shell's centre is the mean energy of the middle 80% of its filled states, over all its element's atoms, and its marks are the means around their 10% and 90% points. Its count includes its share of the bonds, so a formally empty shell has one too.", "What a shell has below the lowest energy that is counted, as in the 2s bands of N, O and F, is left out, so its count can be short.", "In our tests against measurement (in arXiv:1505.05245 and arXiv:2007.11150), r²SCAN put the d states of Zn and Cd 1.6 to 3.2 eV too high.", "Energies are from the valence-band top, and states are counted down to −12 eV, or −17 for Cd 4d and Ga 4s. A shell may have gaps between its marks, so its centre is a mean and needn't be a level. Weight in a distant band can pull a mark far out, and the centre too.", "The shares of the highest filled and the lowest empty state are means over any states that are degenerate with them. Those within 0.3 eV can differ, since a flatter band nearby can outweigh that state.", "These states are calculated without spin–orbit coupling, which would split I 5p.", "The remaining notes are on the crystal's structure and ground state.", "The gap of an oxide of Zn, Cd, In or tetravalent Sn in r²SCAN is often half the real one."], "caution": "Some of these results are doubtful; see the notes after them.", "structure": {"cell": {"a": 5.098, "c": 9.68}, "sites": [["Cd", "2b", 0, 0, 0], ["Ga", "2c", "1/3", "2/3", 0.25], ["I", "2d", "2/3", "1/3", 0.25], ["O", "12i", 0.0137, 0.3756, 0.6408]], "relaxed_in": "r²SCAN", "starting_structure": "a calculated one from the Alexandria database"}, "values": {"filled_shells": {"Cd 4d": {"electrons_per_atom": 9.9, "centre_eV": -5.68, "lower_mark_eV": -6.6, "upper_mark_eV": -4.0}, "Ga 4s": {"electrons_per_atom": 0.5, "centre_eV": -5.86, "lower_mark_eV": -9.4, "upper_mark_eV": -4.2}, "Ga 4p": {"electrons_per_atom": 0.7, "centre_eV": -3.84, "lower_mark_eV": -6.8, "upper_mark_eV": -1.8}, "I 5p": {"electrons_per_atom": 1.4, "centre_eV": -5.9, "lower_mark_eV": -6.8, "upper_mark_eV": -4.0}, "O 2p": {"electrons_per_atom": 5.0, "centre_eV": -2.31, "lower_mark_eV": -6.1, "upper_mark_eV": -0.3}}, "shares_within_0.3_eV_of_the_valence_band_top_percent": {"O 2p": 95, "Cd 4d": 3, "the rest": 2}, "shares_within_0.3_eV_of_the_conduction_band_bottom_percent": {"O 2p": 29, "Ga 4s": 8, "the rest": 63}, "shares_of_the_highest_filled_state_percent": {"O 2p": 93, "Cd 4d": 5, "the rest": 2}, "shares_of_the_lowest_empty_state_percent": {"O 2p": 24, "Ga 4s": 9, "the rest": 67}}, "ground_state": {"method": "r²SCAN", "program": "our DFT code", "energy_above_hull_meV_per_atom": 0, "magnetic_order": "none"}, "notes_on_the_results": {"notes": ["The rest of the states lies in shells that aren't named, such as most elements' outer s, or in no orbital, as between the atoms. At the conduction-band bottom it is so large that the named shells are a poor description. Most metals' empty p shells aren't projected on, so their neighbours' counts and shares take in part of that weight."]}, "run_times": {"this_property": ["Our DFT code, r²SCAN single point with density of states (18 atoms, 108 k-points, 1,014-point k-mesh for the density of states): 11 s on 16 vCPUs (AMD EPYC)."]}}